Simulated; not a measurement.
{"formula": "Sc6MnRh5", "space_group": "Immm", "property": "relaxed structure and formation energy", "method": {"name": "r²SCAN", "program": "dft", "known_error": "On magnetic metals in our tests, it missed measured formation enthalpies by 0.08 eV per atom and volumes by 2% on average. Its competing phases and elements may have used any of our builds. Put on one zero, their energies agreed within 0.13 meV per atom in nine of ten, but about one magnetic run in fifty ended in another state."}, "notes": ["A learned potential took the relaxation's first steps, and DFT finished it. No distortion of lower symmetry was looked for, except any that an order of spins or orbitals brings, so the crystal may be unstable against one.", "The hull is built from a list of measured and predicted phases of these elements, in the same method. Most of those were relaxed by a learned potential and then loosely by DFT, which in a few left the potential's cell as it was.", "In our tests the cohesive energies of 22 transition metals missed by 0.4 eV per atom on average, and a compound carries its elements' errors in proportion.", "The states at the Fermi level are averaged over about 0.1 eV.", "A label such as Sc1 counts that element's sites, in the structure's order.", "The formation energy is relative to hcp Sc (ferromagnetic in r²SCAN, unlike the real metal; the moments lower that metal by about 40 meV per Sc atom), antiferromagnetic δ-Mn (lower in r²SCAN than its usual form) and fcc Rh.", "Our list of phases has no other structure of this formula, so none was compared.", "r²SCAN can give a metal moments that are too large, or that the real one lacks, and can choose the wrong order."], "caution": "Some of these results are doubtful; see the notes after them.", "structure": {"cell": {"a": 4.565, "b": 6.513, "c": 13.716}, "sites": [["Sc", "4g", 0, 0.2606, 0], ["Sc", "8l", 0, 0.2446, 0.3295], ["Mn", "2b", 0, 0.5, 0.5], ["Rh", "2c", 0.5, 0.5, 0], ["Rh", "4i", 0, 0, 0.1614], ["Rh", "4j", 0.5, 0, 0.3321]], "relaxed_in": "r²SCAN", "before_relaxation": {"source": "a calculated one from the Alexandria database", "space_group": "Immm", "cell": {"a": 4.544, "b": 6.576, "c": 13.609}, "sites": [["Sc", "4g", 0, 0.2554, 0], ["Sc", "8l", 0, 0.2475, 0.3323], ["Mn", "2b", 0, 0.5, 0.5], ["Rh", "2c", 0.5, 0.5, 0], ["Rh", "4i", 0, 0, 0.1626], ["Rh", "4j", 0.5, 0, 0.3317]]}}, "values": {"formation_energy_eV_per_atom": -0.884, "energy_above_hull_meV_per_atom": 31, "cohesive_energy_eV_per_atom": 5.43, "band_gap_eV": 0.0, "states_at_fermi_level_per_eV_per_atom": 0.38, "unenhanced_sommerfeld_coefficient_mJ_per_K2_per_mol_of_atoms": 0.9, "density_g_per_cm3": 6.83, "volume_Å3_per_atom": 16.99, "magnetic_order": "ferromagnetic", "kind_of_order_is_decided_in_this_method": false, "net_moment_μB_per_formula_unit": 4.16, "dimensions_of_bonding": 3, "is_polar": false, "nearest_neighbours_Å": {"Sc–Rh": 2.76, "Sc–Mn": 2.84}, "neighbours": {"Sc1": "6 Rh (2 at 2.76, 2 at 2.78 and 2 at 2.79 Å), 2 Mn at 2.84 Å and 6 Sc (1 at 3.12, 4 at 3.27 and 1 at 3.40 Å)", "Sc2": "7 Rh at 2.77 to 2.83 Å, 1 Mn at 2.87 Å and 6 Sc at 3.16 to 3.33 Å", "Mn": "8 Sc (4 at 2.84 and 4 at 2.87 Å) and 6 Rh (4 at 3.18 and 2 at 3.26 Å)", "Rh1": "8 Sc (4 at 2.76 and 4 at 2.83 Å), 4 Rh at 3.24 Å and 2 Mn at 3.26 Å", "Rh2": "8 Sc (2 at 2.79, 2 at 2.80 and 4 at 2.83 Å), 2 Mn at 3.18 Å and 4 Rh (2 at 3.26 and 2 at 3.27 Å)", "Rh3": "8 Sc (2 at 2.77 and 6 at 2.78 Å) and 6 Rh (2 at 3.24, 2 at 3.26 and 2 at 3.27 Å)"}, "lowest_mixture_of_other_formulas": [{"formula": "ScRh", "space_group": "Pm-3m", "share_of_atoms": 0.786, "formation_energy_eV_per_atom": -1.075, "structure_is_from": "the Materials Project"}, {"formula": "ScMn2", "space_group": "Fd-3m", "share_of_atoms": 0.125, "formation_energy_eV_per_atom": -0.138, "structure_is_by_analogy": true}, {"formula": "Sc11Rh4", "space_group": "Fm-3m", "share_of_atoms": 0.089, "formation_energy_eV_per_atom": -0.601, "structure_is_by_analogy": true}], "energy_above_that_mixture_meV_per_atom": 31}, "notes_on_the_results": {"notes": ["The magnetic order is undecided, since the lowest states are too close to rank with confidence."]}, "run_times": {"relaxation_and_ground_state": ["The learned potential PET-OMat, first guess at the structure, which DFT may not use (12 atoms): 9 s on 4 vCPUs (Intel Xeon).", "r²SCAN single point (12 atoms, 48 k-points, spin-polarised): 19 s on 4 vCPUs (Intel Xeon).", "r²SCAN single point, 11 runs (spin-polarised): from 12 s (12 atoms, 240 k-points, light settings) to 2.8 min (48 atoms, 120 k-points, light settings) on 16 vCPUs, summing to 8.1 min.", "r²SCAN relaxation, 3 runs (spin-polarised): from 27 s (12 atoms, 192 k-points, 5 steps) to 97 s (24 atoms, 240 k-points, 4 steps) on 16 vCPUs (Intel Xeon), summing to 2.7 min.", "r²SCAN single point with band energies (12 atoms, 480 k-points, bands at 193 k-points, spin-polarised): 36 s on 16 vCPUs (Intel Xeon).", "Together these used 3.1 vCPU-hours."]}}